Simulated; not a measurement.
{"formula": "Rb2MnTe2", "space_group": "Ibam", "property": "altermagnetism and spin splitting", "method": {"name": "r²SCAN+rVV10", "program": "dft", "known_error": "Its classing of a given order agreed with a second analysis for all 137 antiferromagnets in our tests, so it is as sure as the calculated order and structure."}, "notes": ["The values leave out spin–orbit coupling.", "The remaining notes are on the crystal's structure and ground state.", "Without a U, the gap in r²SCAN+rVV10 of a compound with moments on an open d shell can be several times too narrow.", "With spin–orbit coupling a gap in r²SCAN+rVV10 is usually too narrow, so it needn't be nearer the real one than the gap without.", "r²SCAN+rVV10 can choose the wrong magnetic order, or give one to a crystal that really has none."], "values": {"is_altermagnet": false, "largest_spin_moment_within_a_sphere_μB": 4.31}, "structure": {"cell": {"a": 7.63, "b": 14.612, "c": 6.951}, "sites": [["Rb", "8j", 0.173, 0.3558, 0], ["Mn", "4a", 0, 0, 0.25], ["Te", "8j", 0.1921, 0.105, 0]], "relaxed_in": "r²SCAN+rVV10", "starting_structure": "a measured one from the Crystallography Open Database"}, "ground_state": {"method": "r²SCAN+rVV10", "program": "dft", "energy_above_hull_meV_per_atom": 0, "magnetic_order": "antiferromagnetic"}, "notes_on_the_results": {"notes": ["In the calculated order, spins are opposed in all of the Mn–Mn pairs at 3.48 Å. The real crystal's pattern can be another.", "It isn't an altermagnet, since an inversion takes one spin's atoms to the other's, which makes the two spins' bands the same at every k-point. None of the orders that were searched is one."]}}